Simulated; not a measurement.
{"formula": "CoNi", "space_group": "Pmma", "property": "relaxed structure and formation energy", "method": {"name": "r²SCAN", "program": "dft", "known_error": "On magnetic metals in our tests, it missed measured formation enthalpies by 0.08 eV per atom and volumes by 2% on average. Its competing phases and elements may have used one too. Put on one zero, their energies agreed within 0.13 meV per atom in nine of ten, but about one magnetic run in fifty ended in another state."}, "notes": ["A learned potential took the relaxation's first steps, and DFT finished it. No distortion of lower symmetry was looked for, except any that an order of spins or orbitals brings, so the crystal may be unstable against one.", "The hull is built from a list of measured and predicted phases of these elements, in the same method. Most of those were relaxed by a learned potential and then loosely by DFT, which in a few left the potential's cell as it was.", "In our tests the cohesive energies of 22 transition metals missed by 0.4 eV per atom on average, and a compound carries its elements' errors in proportion.", "The states at the Fermi level are averaged over about 0.1 eV.", "The formation energy is relative to ferromagnetic fcc Co (lower in r²SCAN than its usual form) and ferromagnetic fcc Ni.", "r²SCAN puts the magnetic metals Cr, Fe and Co too low in energy beside many of their compounds, so one that has been made can seem unstable, most of all where that element is among its competing phases. In our tests, the formation energies of CoSb, Co₂P, Zr₂Co, HfCo₂, FeGe, FeSi and Cr₃Si lay about 0.1 to 0.2 eV per atom above measured ones, but those of Pt's alloys with Cr or Fe (CrPt₃, FePt, FePt₃ and Fe₃Pt) lay about as far below.", "r²SCAN can give a metal moments that are too large, or that the real one lacks, and can choose the wrong order."], "values": {"formation_energy_eV_per_atom": -0.024, "energy_above_hull_meV_per_atom": 0, "cohesive_energy_eV_per_atom": 4.71, "band_gap_eV": 0.0, "states_at_fermi_level_per_eV_per_atom": 0.55, "unenhanced_sommerfeld_coefficient_mJ_per_K2_per_mol_of_atoms": 1.29, "density_g_per_cm3": 9.19, "volume_Å3_per_atom": 10.63, "magnetic_order": "ferromagnetic", "kind_of_order_is_decided_in_this_method": true, "net_moment_μB_per_formula_unit": 2.64, "dimensions_of_bonding": 3, "is_polar": false, "nearest_neighbours_Å": {"Co–Co": 2.43, "Ni–Ni": 2.43}, "neighbours": {"Co": "4 Co (2 at 2.43 and 2 at 2.44 Å) and 8 Ni (4 at 2.48, 2 at 2.49 and 2 at 2.50 Å) [anticuboctahedron]", "Ni": "4 Ni (2 at 2.43 and 2 at 2.44 Å) and 8 Co (4 at 2.48, 2 at 2.49 and 2 at 2.50 Å) [anticuboctahedron]"}, "lowest_mixture_of_other_formulas": [{"formula": "Co3Ni", "space_group": "P6_3/mmc", "share_of_atoms": 0.609, "formation_energy_eV_per_atom": -0.021, "structure_is_from": "the Materials Project"}, {"formula": "CoNi8", "space_group": "I4/mmm", "share_of_atoms": 0.391, "formation_energy_eV_per_atom": -0.007, "structure_is_from": "Alexandria"}], "energy_above_that_mixture_meV_per_atom": -9}, "measured": ["Measured on Co0.5Ni0.5 (alloy, fcc, Fm-3m): saturation moment per atom 1.173 μB (298 K).", "Measured on NiCo (Fm-3m): saturation moment per atom 1.2 μB (extrapolated to 0 K and infinite field, magnetic induction)."], "structure": {"cell": {"a": 4.007, "b": 2.437, "c": 4.353}, "sites": [["Co", "2e", 0.25, 0, 0.1585], ["Ni", "2f", 0.25, 0.5, 0.6584]], "relaxed_in": "r²SCAN", "before_relaxation": {"source": "a calculated one from the Alexandria database", "space_group": "Pmma", "cell": {"a": 4.041, "b": 2.476, "c": 4.36}, "sites": [["Co", "2e", 0.25, 0, 0.1614], ["Ni", "2f", 0.25, 0.5, 0.6625]]}}, "notes_on_the_results": {"notes": ["Another structure of this formula, one from the Materials Project in space group P4/mmm, lies 12 meV per atom above the crystal.", "The relaxed crystal is itself among the listed phases, one from our own calculations."]}, "run_times": {"relaxation_and_ground_state": ["The learned potential PET-OMat, first guess at the structure, which DFT may not use (4 atoms): 7 s on 4 vCPUs (Intel Xeon).", "r²SCAN single point, 21 runs: from 6 s (4 atoms, 224 k-points, spin-polarised) to 29 s (8 atoms, 360 k-points, spin-polarised, light settings) on 4 vCPUs (AMD EPYC), summing to 5.9 min.", "r²SCAN single point (8 atoms, 1,008 k-points, spin-polarised): 11 s on 16 vCPUs (AMD EPYC).", "r²SCAN relaxation, 4 runs (spin-polarised): from 10 s (4 atoms, 896 k-points, 6 steps) to 29 s (4 atoms, 4,752 k-points, 7 steps) on 16 vCPUs (AMD EPYC), summing to 68 s.", "r²SCAN single point, 4 runs (spin-polarised, light settings): from 17 s to 35 s (both of those: 8 atoms, 336 k-points) on 4 vCPUs (AMD EPYC), summing to 1.8 min.", "r²SCAN single point with band energies (4 atoms, 4,752 k-points, bands at 764 k-points, spin-polarised): 24 s on 16 vCPUs (AMD EPYC).", "Together these used 58 vCPU-minutes."]}}